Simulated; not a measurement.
{"formula": "CaHgAl2Br8", "space_group": "R-3", "property": "refractive index and optical absorption", "method": {"name": "r²SCAN+rVV10 by independent particles, moved to HSE06's gap, without excitons, local fields, phonons or spin–orbit coupling", "program": "dft", "known_error": "In our tests on 54 crystals with direct gaps over 1.2 eV, it missed the refractive index measured below the gap by 3% on average, while Abbe numbers were about a quarter too high, and absorption near the edge was often only half the measured."}, "notes": ["Local fields would lower the index and the absorption most for light polarised perpendicular to its layers. In our tests on four layered semiconductors, that index less the one within the layers was 0.2 to 0.6 too high, so a large birefringence may be half the real one, and a small one many times too small or of the wrong sign. If p, d or f levels of Hg form a band edge, spin–orbit coupling mixes them, which can brighten a weak or forbidden transition, though not one that parity forbids.", "The onsets share the error of HSE06's gap. In our tests on 150 semiconductors to which it gave 1 to 4 eV, HSE06 missed the measured gap by 0.3 eV on average, and was up to about 1 eV too narrow in ionic ones.", "Coordinates of k are in the reciprocal axes of the conventional cell.", "The remaining notes are on the crystal's structure and ground state.", "The gap of a halide in r²SCAN+rVV10 is typically 25 to 35% too narrow, by our tests."], "caution": "The crystal's structure or ground state is in some doubt; see the notes after the results.", "structure": {"cell": {"a": 6.752, "c": 28.849}, "sites": [["Ca", "3a", 0, 0, 0], ["Hg", "3b", 0, 0, 0.5], ["Al", "6c", 0, 0, 0.2456], ["Br", "6c", 0, 0, 0.1679], ["Br", "18f", 0.0166, 0.3312, 0.2752]], "relaxed_in": "r²SCAN+rVV10", "starting_structure": "a calculated one from the Alexandria database"}, "values": {"refractive_index_at_long_wavelengths": 1.86, "electronic_permittivity": 3.46, "refractive_index_at_589_nm": 1.9, "refractive_index_at_589_nm_by_polarisation": {"across c": 1.9, "along c": 1.92}, "birefringence_at_long_wavelengths": 0.016, "birefringence_at_589_nm": 0.02, "abbe_number": 27, "onset_of_direct_absorption_at_1_per_μm_eV": 3.91, "onset_above_band_gap_eV": 0.15, "onset_of_direct_absorption_at_10_per_μm_eV": 5.09, "direct_absorption_at_589_nm_per_μm": 0, "efficiency_of_an_ideal_solar_cell_0.5_μm_thick_by_direct_absorption_percent": 0.1}, "ground_state": {"method": "r²SCAN+rVV10", "program": "dft", "energy_above_hull_meV_per_atom": 45, "magnetic_order": "none"}, "notes_on_the_results": {"notes": ["Every transition is moved up by 0.48 eV, which makes the least direct gap 3.86 eV, as in HSE06. The band gap in HSE06 is 3.75 eV, and without phonons nothing is absorbed between the two.", "The transition across r²SCAN+rVV10's least direct gap, at the zone-boundary point k = (0, 0.5, 1), is forbidden or nearly so: its Kane energy 2|p|²/m is under 0.01 eV. The first transition at that point whose mean Kane energy is 1 eV or more lies 1.96 eV higher.", "The polarisations' onsets lie close together: their spread, from where one reaches 1 per μm to where all do, is 0.02 eV.", "Up to 11 eV, the mean ε₂, smoothed by 0.1 eV, has peaks of 0.75 at 5.1 eV, 5.3 at 7.0 eV and 4.5 at 8.8 eV.", "The remaining notes are on the crystal's structure and ground state.", "The crystal's relaxation moved far from the starting structure."]}, "run_times": {"this_property": ["HSE06 single point with band energies (12 atoms, 16 k-points, bands at 2 k-points): 14 s on 16 vCPUs (Intel Xeon).", "r²SCAN+rVV10 single point with independent-particle optics (12 atoms, 49 k-points, 118 bands, k·p interpolation between the k-points): 75 s on 4 vCPUs (Intel Xeon).", "r²SCAN+rVV10 single point with independent-particle optics (12 atoms, 49 k-points, 1 k-point for the optics, 33 empty bands): 52 s on 4 vCPUs (Intel Xeon).", "Together these used 12 vCPU-minutes."]}}